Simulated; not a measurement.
{"material": "amorphous Al₇₄Si₁₉B₇ oxynitride with 44% N", "family": "silicate glasses and oxynitrides", "design": {"base": "Al", "second": "Si", "second_percent": 19, "third": "B", "third_percent": 7, "fourth": null, "fourth_percent": 0, "nitrogen": 44}, "nominal_atomic_percent": {"Al": 32.07, "B": 3.03, "N": 24.93, "O": 31.73, "Si": 8.23}, "method": "One cell of this glass, which learned potentials quenched from the melt and DFT then relaxed. One cell's values scatter about the glass's. Springs kept the hot anions from pairing. So fast a quench leaves more disorder than a real glass has, and the composition may really crystallise or unmix. VASP then calculated the cells in r²SCAN+rVV10 at one k-point, without spin. A cell counts as relaxed if no force is over 0.15 eV/Å. A learned potential proposes how the ions follow a strain or a field, and directions in which it slides are pinned. That can leave one cell's modulus a fifth too high. The moduli are Voigt's averages, an upper bound. Neighbours are counted within 1.32 times the cation's usual distance to its three nearest anions, and their means are over the cations. The mean bond length averages each kind of bond's median. The formation energy is from the elements' crystals and molecules, whose runs had their own cutoff and k-meshes, with no correction. The electrons' responses are plain r²SCAN's. The spectrum is of independent electrons on a finer mesh, with the empty bands raised by HSE06's shift. Tauc's line is fitted where α is 30,000 to 200,000 per cm, and no gap is given where it ends well below the cells' lowest transitions. The index is at 633 nm, from ε∞ in a finite field, with that spectrum's dispersion.", "check_against_measurements": {"summary": "Against measurements on dense films and bulk glasses of oxides and oxynitrides, this method's mean error, and its root-mean-square error in a change, were: density 1% low and 5% (45 cases); Young's modulus 18% low and 21% (29 cases); index 1% high and 3% (34 cases); dielectric constant κ 3% low and 37% (76 cases); Tauc gap 13% low and 23% (31 cases, and 1 with no value). Over amorphous materials of all sorts, they were 1% high and 2% for 50 bond lengths, and 1% high and 13% for 53 coordination numbers. No formation energy or thermal conductivity was compared.", "properties": {"density": {"bar": "met", "least_change_taken_as_resolved": "12%"}, "Young's modulus": {"bar": "missed, with an error in a change of 21% (23% among films), against a bar of 11% and 64% for predicting no change", "least_change_taken_as_resolved": "26%"}, "refractive index": {"bar": "missed, with an error in a change of 4.1% among films, against a bar of 3.5% and 19% for predicting no change", "least_change_taken_as_resolved": "7%"}, "dielectric constant κ": {"bar": "missed, with an error in a change of 37% (45% among films), against a bar of 15% and 90% for predicting no change", "least_change_taken_as_resolved": "45%"}, "Tauc gap": {"bar": "missed, with an error in a change of 23%, against a bar of 9% and 39% for predicting no change", "least_change_taken_as_resolved": "26%"}, "mean bond length": {"bar": "missed, with an error in a change of 2.7% among films, against a bar of 2% and 22% for predicting no change", "least_change_taken_as_resolved": "4%"}, "mean coordination number": {"bar": "missed, with an error in a change of 13% (15% among films), against a bar of 10% and 69% for predicting no change", "least_change_taken_as_resolved": "17%"}}}, "atoms_in_the_cell": {"Al": 31, "B": 3, "N": 24, "O": 31, "Si": 8}, "density_g_per_cm3": 2.989, "youngs_modulus_gpa": 183.663, "mean_coordination": 4.095, "mean_bond_length_angstrom": 1.794, "formation_energy_ev_per_atom": -2.251, "static_dielectric_constant": 9.428, "refractive_index": 1.832, "tauc_gap_ev": 4.863, "bulk_modulus_gpa": 140.079, "shear_modulus_gpa": 71.661, "electronic_dielectric_constant": 3.28, "hse06_gap_between_levels_at_gamma_ev": 3.902, "failures": [], "structure_from_the_learned_potential": {"cubic_cell_side_angstrom": 10.238, "positions_angstrom": {"Al": [[2.15, 7.114, 6.83], [4.302, 5.031, 1.011], [5.397, 1.969, 4.913], [2.995, 4.951, 8.248], [4.89, 7.972, 4.048], [8.917, 5.049, 0.23], [2.832, 7.148, 0.489], [1.442, 4.374, 5.652], [7.138, 8.729, 6.036], [4.098, 9.84, 6.206], [1.546, 2.217, 7.929], [5.408, 8.37, 1.482], [7.919, 3.138, 8.046], [5.111, 6.966, 6.621], [0.296, 0.895, 2.931], [9.494, 4.767, 3.578], [4.676, 1.995, 8.063], [3.009, 3.072, 3.065], [2.49, 2.739, 0.107], [6.557, 2.855, 0.093], [1.261, 9.293, 7.477], [7.411, 4.215, 5.212], [0.457, 8.121, 2.014], [6.307, 9.88, 9.06], [6.716, 5.887, 2.525], [8.124, 0.693, 0.991], [2.096, 6.089, 3.628], [9.805, 7.313, 5.032], [6.964, 6.907, 9.636], [10.207, 7.208, 9.361], [3.082, 0.43, 2.907]], "B": [[9.739, 2.567, 0.147], [0.661, 5.565, 1.281], [8.072, 0.457, 4.357]], "N": [[0.503, 5.654, 4.598], [7.188, 9.651, 7.511], [8.126, 9.249, 4.644], [4.662, 0.386, 8.964], [0.95, 8.304, 5.711], [3.133, 3.075, 8.545], [0.96, 2.668, 6.246], [8.521, 3.284, 9.87], [4.364, 1.885, 3.321], [6.502, 7.678, 2.865], [6.314, 6.648, 7.912], [6.507, 1.457, 1.255], [4.707, 9.678, 2.523], [5.7, 3.706, 5.259], [9.917, 4.703, 1.84], [8.647, 6.382, 8.931], [1.599, 6.544, 1.852], [2.997, 4.492, 4.3], [8.673, 1.847, 7.046], [1.315, 9.5, 2.921], [5.344, 8.59, 5.723], [6.768, 1.058, 4.067], [9.42, 1.088, 4.36], [3.06, 7.535, 4.153]], "O": [[1.988, 0.512, 8.447], [8.342, 7.084, 6.133], [3.174, 5.649, 9.839], [3.003, 3.793, 1.429], [6.355, 8.493, 10.217], [2.956, 8.783, 10.192], [7.906, 4.601, 6.947], [7.423, 5.935, 0.892], [8.415, 9.606, 2.045], [6.279, 2.651, 8.515], [1.204, 7.658, 8.265], [2.964, 10.136, 4.776], [0.734, 2.675, 9.701], [9.356, 7.523, 3.197], [3.686, 6.251, 7.227], [1.748, 1.87, 3.01], [0.474, 5.629, 10.123], [8.0, 0.522, 9.483], [2.99, 8.833, 7.097], [5.558, 4.219, 0.229], [7.765, 5.245, 3.781], [9.014, 3.524, 4.866], [4.442, 6.893, 1.246], [5.253, 6.228, 4.96], [4.615, 1.32, 6.384], [9.914, 9.842, 7.794], [10.119, 8.308, 0.423], [2.832, 1.086, 0.644], [1.588, 5.282, 7.147], [5.171, 4.958, 2.77], [9.657, 1.643, 1.23]], "Si": [[5.692, 0.953, 2.667], [4.729, 4.781, 4.405], [8.521, 0.333, 7.866], [1.988, 8.831, 4.427], [7.982, 8.507, 3.155], [9.663, 2.17, 5.657], [7.861, 6.196, 7.453], [3.168, 0.04, 9.637]]}}, "structure_relaxed_by_dft": {"cubic_cell_side_angstrom": 10.227, "positions_angstrom": {"Al": [[2.12, 7.104, 6.814], [4.298, 5.026, 1.017], [5.39, 1.972, 4.916], [2.969, 4.945, 8.246], [4.88, 7.966, 4.044], [8.917, 5.043, 0.223], [2.832, 7.139, 0.5], [1.423, 4.357, 5.659], [7.138, 8.697, 6.027], [4.088, 9.832, 6.194], [1.537, 2.191, 7.934], [5.402, 8.36, 1.479], [7.899, 3.145, 8.032], [5.081, 6.965, 6.62], [0.291, 0.902, 2.908], [9.491, 4.748, 3.571], [4.671, 1.994, 8.059], [3.003, 3.074, 3.07], [2.496, 2.733, 0.116], [6.555, 2.856, 0.096], [1.273, 9.299, 7.466], [7.415, 4.203, 5.205], [0.445, 8.122, 2.001], [6.33, 9.855, 9.051], [6.713, 5.876, 2.518], [8.126, 0.689, 0.983], [2.096, 6.079, 3.63], [9.782, 7.301, 5.016], [6.949, 6.885, 9.627], [10.183, 7.202, 9.346], [3.078, 0.441, 2.893]], "B": [[9.734, 2.565, 0.146], [0.666, 5.549, 1.279], [8.064, 0.456, 4.351]], "N": [[0.507, 5.648, 4.595], [7.242, 9.572, 7.529], [8.122, 9.235, 4.641], [4.687, 0.38, 8.966], [0.934, 8.303, 5.694], [3.129, 3.069, 8.54], [0.956, 2.641, 6.249], [8.519, 3.279, 9.853], [4.363, 1.89, 3.322], [6.491, 7.668, 2.87], [6.288, 6.63, 7.907], [6.512, 1.463, 1.263], [4.705, 9.673, 2.518], [5.697, 3.707, 5.269], [9.927, 4.665, 1.832], [8.629, 6.368, 8.913], [1.589, 6.543, 1.856], [2.988, 4.485, 4.314], [8.589, 1.857, 6.989], [1.313, 9.497, 2.907], [5.342, 8.591, 5.72], [6.761, 1.062, 4.071], [9.408, 1.082, 4.343], [3.051, 7.53, 4.149]], "O": [[2.034, 0.503, 8.454], [8.312, 7.065, 6.108], [3.17, 5.646, 9.833], [3.002, 3.795, 1.433], [6.353, 8.473, 10.21], [2.96, 8.766, 10.186], [7.9, 4.597, 6.938], [7.44, 5.934, 0.898], [8.398, 9.605, 2.054], [6.264, 2.656, 8.509], [1.17, 7.668, 8.242], [2.961, 10.13, 4.767], [0.745, 2.659, 9.688], [9.347, 7.509, 3.183], [3.653, 6.232, 7.206], [1.742, 1.875, 3.002], [0.468, 5.634, 10.106], [7.996, 0.547, 9.465], [2.986, 8.811, 7.08], [5.569, 4.225, 0.243], [7.762, 5.223, 3.764], [9.023, 3.52, 4.862], [4.44, 6.88, 1.258], [5.234, 6.23, 4.961], [4.608, 1.315, 6.386], [9.973, 9.99, 7.757], [10.09, 8.306, 0.414], [2.848, 1.082, 0.663], [1.549, 5.271, 7.156], [5.162, 4.959, 2.775], [9.657, 1.629, 1.228]], "Si": [[5.689, 0.953, 2.669], [4.724, 4.775, 4.411], [8.516, 0.354, 7.842], [1.977, 8.828, 4.417], [7.968, 8.494, 3.152], [9.651, 2.153, 5.648], [7.833, 6.187, 7.442], [3.194, 0.034, 9.642]]}}, "run_times": ["melt and quench on the learned potential PET-MAD-S 1.6 (with VASP's single points, to correct its pressure), 6 runs (97 to 99 atoms): 5,435 to 9,953 s each on 4 vCPUs (AMD EPYC).", "r²SCAN+rVV10 relaxation in VASP, 6 runs (97 to 99 atoms): 179 to 467 s each on 16 vCPUs (AMD EPYC, Intel Xeon).", "r²SCAN response to a field in VASP, 4 runs (97 to 99 atoms): 398 to 755 s each on 16 vCPUs (AMD EPYC, Intel Xeon).", "r²SCAN+rVV10 force constants in VASP, 4 runs (97 to 99 atoms): 322 to 614 s each on 16 vCPUs (AMD EPYC, Intel Xeon).", "r²SCAN+rVV10 elastic constants in VASP, 5 runs (97 to 99 atoms): 405 to 591 s each on 16 vCPUs (AMD EPYC, Intel Xeon).", "HSE06 levels in VASP, 4 runs (97 to 99 atoms): 66 to 97 s each on 16 vCPUs (AMD EPYC, Intel Xeon).", "r²SCAN optical spectrum in VASP, 4 runs (97 to 99 atoms): 244 to 418 s each on 16 vCPUs (AMD EPYC, Intel Xeon).", "r²SCAN+rVV10 elastic constants in VASP, with no result: 566 s on 16 vCPUs (AMD EPYC)."]}